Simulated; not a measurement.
{"material": "amorphous As₂₇Si₆Te₄₉S₁₈", "nominal_atomic_percent": {"As": 27.0, "S": 18.0, "Si": 6.0, "Te": 49.0}, "how_its_cells_were_made": "A learned potential (a NEP) cooled 6 melts of about 100 atoms (starting temperature 1200 K) at 0.7 K/ps, under 0.3 GPa, and another, PET-MAD, annealed them. VASP, in r²SCAN+rVV10 without spin, then relaxed each glass's atoms and volume at 0 K. The melts were cooled under a load, which was chosen to bring six trial glasses near their measured densities. So fast a quench leaves more disorder than a real glass has, and the composition may really crystallise or unmix.", "cell": "Number 6 of 6. One cell's values scatter about the glass's.", "atoms_in_the_cell": {"As": 28, "S": 18, "Si": 6, "Te": 50}, "structure": {"method": "A learned potential's quench, last relaxed in r²SCAN+rVV10 by our DFT code.", "cubic_cell_side_angstrom": 14.649, "positions_angstrom": {"As": [[10.03, 3.39, 1.89], [9.27, 13.02, 13.93], [0.36, 9.75, 0.82], [12.01, 13.44, 4.29], [2.0, 0.86, 2.26], [3.93, 2.01, 9.68], [10.19, 2.87, 9.4], [10.56, 6.8, 11.54], [7.28, 9.92, 14.57], [8.52, 10.97, 12.72], [1.29, 1.94, 6.61], [12.46, 3.71, 8.97], [3.51, 1.77, 12.1], [0.46, 5.78, 7.56], [6.48, 11.94, 11.65], [11.48, 14.37, 7.73], [11.72, 4.8, 12.59], [5.07, 4.23, 9.75], [5.04, 7.36, 14.16], [5.88, 14.41, 3.39], [1.48, 11.56, 8.87], [10.69, 6.51, 3.47], [9.95, 4.95, 5.27], [2.24, 13.47, 14.0], [8.82, 4.81, 8.64], [3.32, 9.67, 11.1], [2.61, 7.19, 3.02], [3.42, 4.35, 0.6]], "S": [[10.54, 0.43, 3.56], [2.34, 6.32, 0.89], [7.08, 8.0, 13.33], [13.03, 14.37, 6.09], [10.19, 12.42, 5.3], [1.52, 13.5, 7.62], [4.24, 12.0, 5.78], [7.61, 11.56, 6.88], [7.35, 0.11, 5.14], [11.54, 10.65, 8.02], [14.22, 11.96, 10.03], [5.42, 9.6, 8.22], [1.39, 0.8, 0.04], [11.45, 10.5, 11.23], [8.59, 9.36, 9.63], [13.28, 4.2, 11.01], [4.94, 13.18, 8.72], [5.43, 5.14, 14.43]], "Si": [[5.54, 11.59, 7.42], [3.57, 13.59, 7.1], [8.97, 13.75, 4.15], [12.92, 10.28, 9.63], [10.11, 10.92, 9.62], [7.53, 9.64, 7.82]], "Te": [[10.05, 1.86, 6.95], [6.94, 3.03, 8.19], [12.13, 3.47, 5.39], [2.35, 5.54, 10.62], [2.66, 7.34, 7.67], [13.71, 5.99, 13.99], [14.32, 1.46, 3.31], [13.28, 7.22, 6.32], [1.77, 3.77, 12.64], [4.57, 5.3, 7.4], [1.85, 14.46, 11.54], [12.98, 0.97, 9.44], [6.23, 1.82, 1.68], [7.56, 12.64, 2.38], [1.1, 9.1, 12.3], [0.67, 11.49, 4.73], [3.66, 9.52, 2.4], [9.37, 5.4, 0.33], [5.91, 9.11, 4.04], [6.97, 1.3, 11.18], [8.24, 3.58, 3.81], [9.3, 9.12, 1.37], [2.3, 12.95, 2.58], [8.92, 13.11, 9.83], [8.18, 5.62, 11.08], [13.34, 5.65, 3.76], [0.01, 11.82, 13.64], [8.37, 3.26, 13.02], [13.78, 7.91, 10.2], [1.26, 4.35, 5.51], [8.04, 7.77, 6.19], [10.72, 14.14, 11.98], [13.89, 3.69, 1.54], [1.46, 2.69, 9.16], [3.76, 3.57, 3.21], [13.24, 13.65, 0.89], [7.33, 7.35, 2.37], [12.75, 8.58, 0.02], [8.81, 1.34, 0.62], [4.82, 6.04, 3.92], [0.32, 9.85, 7.19], [13.7, 9.86, 3.11], [4.51, 7.27, 11.45], [11.41, 6.73, 9.02], [6.12, 14.1, 13.11], [12.14, 1.01, 14.07], [3.82, 1.26, 6.1], [11.07, 11.79, 0.94], [4.41, 10.88, 13.13], [10.45, 8.68, 5.01]]}}, "density": {"method": "The volume that VASP's r²SCAN+rVV10 gave after the learned potential's quench.", "known_error": "It was about 4% under the measured density in 32 chalcogenide glasses and films.", "g_per_cm3": 4.87}, "thermal_conductivity": {"method": "Calculated by the harmonic theory of Allen and Feldman, in r²SCAN+rVV10 without spin, by our plane-wave PAW DFT code. That relaxed the cell's atoms again at its volume, to 0.003 eV/Å, and found its force constants by perturbation theory, at 300 eV and Γ. They were interpolated to 4×4×4 wavevectors, with the long-ranged forces of the Born charges. A mode's diffusivity sums its couplings to the others by the heat flux, and we gave that sum's delta function a Gaussian's standard deviation of 0.35 meV, which is four spacings of the lower half of the modes. The modes have Bose–Einstein statistics, and the structure is frozen at every temperature. Anharmonicity, the long free paths of sound waves, any electrons' heat and a film's interfaces are left out.", "known_error": "It usually reads low, and it failed its check on changes. For about 35 chalcogenide glasses and films at room temperature, it gave a median of about 0.75 of the measured value, and 0.6 to 1.15 for eight in ten. Most bulk selenides read about 0.7, as did Ge₂Sb₂Te₅, the best-measured film, while one laboratory's films and two Te-rich glasses mostly read high. It followed the changes among bulk Ge–Ga–Se glasses, but among like tellurides it did worse than assuming none. Other temperatures are unchecked, and many such glasses soften or crystallise below 600 K.", "at_300_k_w_per_m_k": 0.147, "along_x_y_and_z_at_300_k_w_per_m_k": [0.159, 0.143, 0.14], "by_temperature_w_per_m_k": {"100 K": 0.136, "150 K": 0.142, "200 K": 0.145, "250 K": 0.147, "300 K": 0.147, "400 K": 0.148, "500 K": 0.149, "600 K": 0.149}}, "dielectric_response": {"method": "Perturbation theory in r²SCAN+rVV10 by our DFT code, on one shifted k-point, with the ions' part from the harmonic modes at Γ. One soft mode can dominate that part in a cell.", "known_error": "These weren't checked against measurements, and defect levels in a quenched cell's gap can inflate them. In 99 chalcogenide cells the electronic constant was a median 6% above that of a method in VASP, and the static one 9%. In this cell, the program warned that the k-points may be too few for this response.", "electronic_dielectric_constant": 15.5, "static_dielectric_constant": 35.5, "mean_born_charges_e": {"As": 1.34, "S": -1.66, "Si": 2.81, "Te": -0.49}}, "run_times": ["r²SCAN+rVV10 relaxation, perturbation theory with a field and Allen–Feldman sums in our DFT code (102 atoms): 1,121 s on 16 vCPUs (AMD EPYC)."]}